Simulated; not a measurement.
{"material": "β-In₀.₂₅Ga₁.₇₅O₃/β-AlIn₀.₅Ga₀.₅O₃ on β-Ga₂O₃(−201)", "family": "junctions of β-Ga₂O₃'s alloys", "design": {"substrate": "beta-Ga2O3", "face": "-201", "first": "beta-In0.25Ga1.75O3", "second": "beta-AlIn0.5Ga0.5O3"}, "junction": "β-In₀.₂₅Ga₁.₇₅O₃/β-AlIn₀.₅Ga₀.₅O₃ on β-Ga₂O₃(−201)", "structure": "β-gallia", "substrate": "β-Ga₂O₃", "face": "(−201)", "method": {"program": "dft", "version": "0.2.0 for most permittivities and relaxations of superlattices", "settings": "PAW at 520 eV. Each layer is relaxed in r²SCAN as a strained bulk crystal. Its band edges are those of a dielectric-dependent hybrid, which is PBE0 with its share of exact exchange set once to the inverse of the layer's electronic permittivity in r²SCAN. r²SCAN adds the shifts from a finer k-mesh and from spin–orbit coupling. The potentials at the atoms of an r²SCAN superlattice line up the two layers, whose middles are held while the interfaces relax, and the barriers are the mean of its two interfaces'."}, "check_against_measurements": {"summary": "The barrier for electrons was compared with 10 measured junctions of β-(Al,Ga)₂O₃ on β-Ga₂O₃ (Bhuiyan et al., 2020, 2021 and 2023; Wakabayashi et al., 2018), each a valence offset from photoemission plus measured gaps, with up to 52% Al, which was rounded to eighths. Its mean error was 0.07 eV in a value and 0.12 eV in a change between two junctions, but nine of the ten come from one laboratory and are uncertain by 0.15 to 0.2 eV, and four are on (100), which isn't offered here since its calculated value depends by up to 0.2 eV on where the alloy's cell is cut. The barrier for holes, on which the type of alignment rests, failed its check, and the face's effect, alloys with In or more Al, other substrates and the gaps are unchecked.", "properties": {"barrier for electrons": {"bar": "met", "least_change_taken_as_resolved": "0.2 eV"}}, "failed": {"barrier for holes": "an error in a change of 0.133 eV, against a bar of 0.06 and 0.125 for predicting no change"}}, "warnings": "An alloy is one small ordered cell, the interfaces are undoped, and the atoms don't vibrate. Whether a layer could be grown, or would relax its strain, separate or take another structure, is untested.", "definitions": "The barrier for electrons is the second layer's conduction edge less the first's, and that for holes is the first's valence edge less the second's. Of the four methods, the last is the result, and the only one that the check against measurements speaks of. The substrate only sets the lattice in the plane. Strain is positive under tension, against a lattice that in an alloy is interpolated linearly between calculated ones.", "barriers_from_the_first_layer_into_the_second_eV": {"r²SCAN": {"electrons": 0.315, "holes": -0.271}, "HSE06": {"electrons": 0.238, "holes": -0.262}, "dielectric-dependent hybrid": {"electrons": 0.329, "holes": -0.073}, "that hybrid with spin–orbit coupling": {"electrons": 0.329, "holes": -0.072}}, "calculated_alignment": "between straddling and staggered, as one barrier is under 0.1 eV", "layers": [{"material": "β-In₀.₂₅Ga₁.₇₅O₃", "is_an_ordered_model_of_an_alloy": true, "strains_along_the_cell_vectors_in_the_plane_percent": [-1.73, -1.52], "principal_strains_in_the_plane_percent": [-1.73, -1.52], "strain_along_the_growth_percent": 1.47, "mean_bonds_A": {"In–O": 2.131, "Ga–O": 1.998, "Ga–O in tetrahedra": 1.841}, "electronic_permittivity_r2scan": 3.8, "share_of_exact_exchange": 0.263, "orbitals_of_the_edges_r2scan": {"valence": {"O 2p": 0.982, "Ga 4p": 0.005, "Ga 3d": 0.007}, "conduction": {"O 2s": 0.312, "O 2p": 0.015, "In 5s": 0.106, "Ga 4s": 0.551, "Ga 4p": 0.015}}, "gap_eV": {"r²SCAN": 2.869, "HSE06": 4.012, "dielectric-dependent hybrid": 4.871, "that hybrid with spin–orbit coupling": 4.871}, "structure_before_relaxing_A": {"symbols": ["O", "O", "O", "O", "O", "O", "O", "O", "O", "O", "O", "O", "In", "Ga", "Ga", "Ga", "Ga", "Ga", "Ga", "Ga"], "cell": [[14.736743, 0.0, 0.0], [0.0, 3.039, 0.0], [3.49554, 0.0, 4.776452]], "positions": [[3.307989, 0.0, 1.03649], [10.67636, 1.5195, 1.03649], [13.0742, 0.0, 1.050819], [5.705828, 1.5195, 1.050819], [8.235743, 0.0, 1.26576], [15.604115, 1.5195, 1.26576], [9.99654, 0.0, 3.510692], [2.628169, 1.5195, 3.510692], [5.158084, 0.0, 3.725632], [12.526455, 1.5195, 3.725632], [14.924294, 0.0, 3.739962], [7.555923, 1.5195, 3.739962], [5.031466, 0.0, 0.028659], [12.399838, 1.5195, 0.028659], [13.200817, 0.0, 4.747793], [5.832445, 1.5195, 4.747793], [14.756219, 0.0, 1.838934], [7.387848, 1.5195, 1.838934], [3.476064, 0.0, 2.937518], [10.844436, 1.5195, 2.937518]]}, "structure_after_relaxing_A": {"symbols": ["O", "O", "O", "O", "O", "O", "O", "O", "O", "O", "O", "O", "In", "Ga", "Ga", "Ga", "Ga", "Ga", "Ga", "Ga"], "cell": [[14.736743, 0.0, 0.0], [0.0, 3.039, 0.0], [3.434852, 0.0, 4.799467]], "positions": [[3.158872, 0.0, 1.077768], [10.693523, 1.5195, 0.992275], [13.031119, 0.0, 1.060572], [5.746108, 1.5195, 1.242337], [8.277822, -0.0, 1.256624], [15.507452, 1.5195, 1.295759], [10.113248, -0.0, 3.423525], [2.555837, 1.5195, 3.535228], [5.003913, 0.0, 3.806864], [12.551411, 1.5195, 3.733213], [14.893311, -0.0, 3.752613], [7.410018, 1.5195, 3.72015], [5.070134, -0.0, 0.001222], [12.417858, 1.5195, -0.011127], [13.17319, 0.0, 4.773015], [5.647355, 1.5195, 4.807818], [14.676385, 0.0, 1.891449], [7.440433, 1.5195, 1.869412], [3.389092, -0.0, 2.931362], [10.958874, 1.5195, 2.834595]]}}, {"material": "β-AlIn₀.₅Ga₀.₅O₃", "is_an_ordered_model_of_an_alloy": true, "strains_along_the_cell_vectors_in_the_plane_percent": [-1.62, -0.95], "principal_strains_in_the_plane_percent": [-1.62, -0.95], "strain_along_the_growth_percent": 1.44, "mean_bonds_A": {"In–O": 2.127, "Al–O": 1.968, "Al–O in tetrahedra": 1.788, "Ga–O in tetrahedra": 1.829}, "electronic_permittivity_r2scan": 3.44, "share_of_exact_exchange": 0.291, "orbitals_of_the_edges_r2scan": {"valence": {"O 2p": 0.97, "Al 3p": 0.018}, "conduction": {"O 2s": 0.264, "O 2p": 0.135, "In 5s": 0.232, "In 5p": 0.024, "Al 3s": 0.102, "Al 3p": 0.01, "Ga 4s": 0.229}}, "gap_eV": {"r²SCAN": 2.914, "HSE06": 3.988, "dielectric-dependent hybrid": 5.126, "that hybrid with spin–orbit coupling": 5.128}, "structure_before_relaxing_A": {"symbols": ["O", "O", "O", "O", "O", "O", "O", "O", "O", "O", "O", "O", "In", "Al", "In", "Al", "Al", "Ga", "Al", "Ga"], "cell": [[14.736743, 0.0, 0.0], [0.0, 3.039, 0.0], [3.468076, 0.0, 4.728892]], "positions": [[3.302029, 0.0, 1.02617], [10.670401, 1.5195, 1.02617], [13.068157, 0.0, 1.040356], [5.699786, 1.5195, 1.040356], [8.228465, 0.0, 1.253156], [15.596837, 1.5195, 1.253156], [9.976354, 0.0, 3.475736], [2.607983, 1.5195, 3.475736], [5.136662, 0.0, 3.688536], [12.505033, 1.5195, 3.688536], [14.90279, 0.0, 3.702723], [7.534418, 1.5195, 3.702723], [5.031301, 0.0, 0.028373], [12.399673, 1.5195, 0.028373], [13.173518, 0.0, 4.700519], [5.805146, 1.5195, 4.700519], [14.745646, 0.0, 1.820624], [7.377274, 1.5195, 1.820624], [3.459173, 0.0, 2.908269], [10.827545, 1.5195, 2.908269]]}, "structure_after_relaxing_A": {"symbols": ["O", "O", "O", "O", "O", "O", "O", "O", "O", "O", "O", "O", "In", "Al", "In", "Al", "Al", "Ga", "Al", "Ga"], "cell": [[14.736743, 0.0, 0.0], [0.0, 3.039, 0.0], [3.424913, 0.0, 4.759716]], "positions": [[3.081755, -0.0, 1.149091], [10.918214, 1.5195, 0.984015], [13.233516, 0.0, 0.891192], [5.628904, 1.5195, 1.2705], [8.149829, -0.0, 1.345905], [15.51059, 1.5195, 1.293833], [10.011827, 0.0, 3.413811], [2.651066, 1.5195, 3.465883], [4.928141, -0.0, 3.868524], [12.532752, 1.5195, 3.489216], [15.079901, 0.0, 3.610625], [7.243443, 1.5195, 3.775701], [4.948573, -0.0, 0.042468], [12.594672, 1.5195, -0.066787], [13.213083, 0.0, 4.717248], [5.566984, 1.5195, 4.826503], [14.769479, 0.0, 1.810564], [7.293885, 1.5195, 1.936476], [3.392178, -0.0, 2.949153], [10.867772, 1.5195, 2.823241]]}}], "superlattice": {"thicknesses_A": {"β-AlIn₀.₅Ga₀.₅O₃": 14.3, "β-In₀.₂₅Ga₁.₇₅O₃": 14.4}, "atoms_held": [1, 4, 7, 10, 13, 16, 19, 22, 25, 28, 31, 34, 37, 40, 43, 46, 49, 52, 55, 58, 61, 64, 67, 70, 73, 76, 79, 82, 85, 88, 91, 94, 97, 100, 103, 106, 109, 112, 115, 118], "structure_before_relaxing_A": {"symbols": ["O", "O", "O", "O", "O", "O", "O", "O", "O", "O", "O", "O", "O", "O", "O", "O", "O", "O", "O", "O", "O", "O", "O", "O", "O", "O", "O", "O", "O", "O", "O", "O", "O", "O", "O", "O", "In", "In", "In", "Al", "Al", "Al", "In", "In", "In", "Al", "Al", "Al", "Al", "Al", "Al", "Ga", "Ga", "Ga", "Al", "Al", "Al", "Ga", "Ga", "Ga", "O", "O", "O", "O", "O", "O", "O", "O", "O", "O", "O", "O", "O", "O", "O", "O", "O", "O", "O", "O", "O", "O", "O", "O", "O", "O", "O", "O", "O", "O", "O", "O", "O", "O", "O", "O", "In", "In", "In", "Ga", "Ga", "Ga", "Ga", "Ga", "Ga", "Ga", "Ga", "Ga", "Ga", "Ga", "Ga", "Ga", "Ga", "Ga", "Ga", "Ga", "Ga", "Ga", "Ga", "Ga"], "cell": [[14.736743, 0.0, 0.0], [0.0, 3.039, 0.0], [5.842552, 0.0, 28.677549]], "positions": [[3.081755, 0.0, 1.149091], [6.506668, 0.0, 5.908807], [9.931581, 0.0, 10.668523], [10.918214, 1.5195, 0.984015], [14.343127, 1.5195, 5.743731], [3.031297, 1.5195, 10.503447], [13.233516, 0.0, 0.891192], [1.921686, 0.0, 5.650908], [5.346599, 0.0, 10.410624], [5.628904, 1.5195, 1.2705], [9.053817, 1.5195, 6.030216], [12.47873, 1.5195, 10.789932], [8.149829, 0.0, 1.345905], [11.574742, 0.0, 6.105621], [14.999655, 0.0, 10.865337], [0.773847, 1.5195, 1.293833], [4.19876, 1.5195, 6.053549], [7.623673, 1.5195, 10.813265], [10.011827, 0.0, 3.413811], [13.43674, 0.0, 8.173527], [16.861653, 0.0, 12.933243], [2.651066, 1.5195, 3.465883], [6.075979, 1.5195, 8.225599], [9.500892, 1.5195, 12.985315], [4.928141, 0.0, 3.868524], [8.353054, 0.0, 8.62824], [11.777967, 0.0, 13.387956], [12.532752, 1.5195, 3.489216], [15.957665, 1.5195, 8.248932], [4.645835, 1.5195, 13.008648], [15.079901, 0.0, 3.610625], [3.768071, 0.0, 8.370341], [7.192984, 0.0, 13.130057], [7.243443, 1.5195, 3.775701], [10.668356, 1.5195, 8.535417], [14.093269, 1.5195, 13.295133], [4.948573, 0.0, 0.042468], [8.373486, 0.0, 4.802184], [11.798399, 0.0, 9.5619], [18.437224, 1.5195, 28.610762], [1.282842, 1.5195, 4.692929], [4.707755, 1.5195, 9.452645], [13.213083, 0.0, 4.717248], [16.637996, 0.0, 9.476964], [5.326166, 0.0, 14.23668], [5.566984, 1.5195, 4.826503], [8.991897, 1.5195, 9.586219], [12.41681, 1.5195, 14.345935], [14.769479, 0.0, 1.810564], [3.457649, 0.0, 6.57028], [6.882562, 0.0, 11.329996], [7.293885, 1.5195, 1.936476], [10.718798, 1.5195, 6.696192], [14.143711, 1.5195, 11.455908], [3.392178, 0.0, 2.949153], [6.817091, 0.0, 7.708869], [10.242004, 0.0, 12.468585], [10.867772, 1.5195, 2.823241], [14.292685, 1.5195, 7.582957], [2.980855, 1.5195, 12.342673], [13.433611, 0.0, 15.356916], [16.868463, 0.0, 20.156383], [5.566572, 0.0, 24.95585], [6.231519, 1.5195, 15.271423], [9.666371, 1.5195, 20.07089], [13.101223, 1.5195, 24.870357], [8.569115, 0.0, 15.33972], [12.003967, 0.0, 20.139187], [15.438819, 0.0, 24.938654], [16.020847, 1.5195, 15.521485], [4.718956, 1.5195, 20.320952], [8.153808, 1.5195, 25.120419], [3.815818, 0.0, 15.535772], [7.25067, 0.0, 20.335239], [10.685522, 0.0, 25.134706], [11.045448, 1.5195, 15.574907], [14.4803, 1.5195, 20.374374], [17.915152, 1.5195, 25.173841], [5.651244, 0.0, 17.702673], [9.086096, 0.0, 22.50214], [12.520948, 0.0, 27.301607], [12.830576, 1.5195, 17.814376], [16.265428, 1.5195, 22.613843], [19.70028, 1.5195, 27.41331], [15.278652, 0.0, 18.086012], [18.713504, 0.0, 22.885479], [7.411613, 0.0, 27.684946], [8.089407, 1.5195, 18.012361], [11.524259, 1.5195, 22.811828], [14.959111, 1.5195, 27.611295], [10.431307, 0.0, 18.031761], [13.866159, 0.0, 22.831228], [17.301011, 0.0, 27.630695], [17.684757, 1.5195, 17.999298], [6.382866, 1.5195, 22.798765], [9.817718, 1.5195, 27.598232], [15.344873, 0.0, 14.28037], [4.042982, 0.0, 19.079837], [7.477834, 0.0, 23.879304], [7.955854, 1.5195, 14.268021], [11.390706, 1.5195, 19.067488], [14.825558, 1.5195, 23.866955], [8.711186, 0.0, 19.052163], [12.146038, 0.0, 23.85163], [15.58089, 0.0, 28.651097], [15.922094, 1.5195, 19.086966], [19.356946, 1.5195, 23.886433], [2.212503, 1.5195, 0.008351], [10.214381, 0.0, 16.170597], [13.649233, 0.0, 20.970064], [17.084085, 0.0, 25.769531], [17.715172, 1.5195, 16.14856], [6.413281, 1.5195, 20.948027], [9.848133, 1.5195, 25.747494], [13.663831, 0.0, 17.21051], [17.098683, 0.0, 22.009977], [5.796792, 0.0, 26.809444], [6.49687, 1.5195, 17.113743], [9.931722, 1.5195, 21.91321], [13.366574, 1.5195, 26.712677]]}, "structure_after_relaxing_A": {"symbols": ["O", "O", "O", "O", "O", "O", "O", "O", "O", "O", "O", "O", "O", "O", "O", "O", "O", "O", "O", "O", "O", "O", "O", "O", "O", "O", "O", "O", "O", "O", "O", "O", "O", "O", "O", "O", "In", "In", "In", "Al", "Al", "Al", "In", "In", "In", "Al", "Al", "Al", "Al", "Al", "Al", "Ga", "Ga", "Ga", "Al", "Al", "Al", "Ga", "Ga", "Ga", "O", "O", "O", "O", "O", "O", "O", "O", "O", "O", "O", "O", "O", "O", "O", "O", "O", "O", "O", "O", "O", "O", "O", "O", "O", "O", "O", "O", "O", "O", "O", "O", "O", "O", "O", "O", "In", "In", "In", "Ga", "Ga", "Ga", "Ga", "Ga", "Ga", "Ga", "Ga", "Ga", "Ga", "Ga", "Ga", "Ga", "Ga", "Ga", "Ga", "Ga", "Ga", "Ga", "Ga", "Ga"], "cell": [[14.736743, 0.0, 0.0], [0.0, 3.039, 0.0], [5.842552, 0.0, 28.677549]], "positions": [[3.168224, 0.0, 1.151387], [6.506668, 0.0, 5.908807], [9.92985, 0.0, 10.652866], [10.765758, 1.5195, 0.952516], [14.343127, 1.5195, 5.743731], [3.0331, 1.5195, 10.495774], [13.14125, -0.0, 0.950518], [1.921686, 0.0, 5.650908], [5.334435, -0.0, 10.397446], [5.752204, 1.5195, 1.232343], [9.053817, 1.5195, 6.030216], [12.465701, 1.5195, 10.790762], [8.313119, 0.0, 1.282154], [11.574742, 0.0, 6.105621], [14.99044, 0.0, 10.845354], [0.713897, 1.5195, 1.300428], [4.19876, 1.5195, 6.053549], [7.620933, 1.5195, 10.812675], [10.028766, -0.0, 3.450779], [13.43674, 0.0, 8.173527], [16.86878, 0.0, 12.907133], [2.649728, 1.5195, 3.455317], [6.075979, 1.5195, 8.225599], [9.547759, 1.5195, 12.965034], [4.933353, -0.0, 3.875234], [8.353054, 0.0, 8.62824], [11.800804, 0.0, 13.350521], [12.51451, 1.5195, 3.469085], [15.957665, 1.5195, 8.248932], [4.654862, 1.5195, 13.013561], [15.072165, -0.0, 3.616584], [3.768071, 0.0, 8.370341], [7.145961, -0.0, 13.103174], [7.274267, 1.5195, 3.729793], [10.668356, 1.5195, 8.535417], [14.115736, 1.5195, 13.273951], [5.044646, 0.0, 0.010107], [8.373486, 0.0, 4.802184], [11.801755, 0.0, 9.54679], [18.312814, 1.5195, 28.687749], [1.282842, 1.5195, 4.692929], [4.697052, 1.5195, 9.436654], [13.195901, -0.0, 4.70514], [16.637996, 0.0, 9.476964], [5.298396, -0.0, 14.270987], [5.57718, 1.5195, 4.814286], [8.991897, 1.5195, 9.586219], [12.435286, 1.5195, 14.298332], [14.710505, -0.0, 1.826464], [3.457649, 0.0, 6.57028], [6.863278, 0.0, 11.304187], [7.43449, 1.5195, 1.869331], [10.718798, 1.5195, 6.696192], [14.140744, 1.5195, 11.437232], [3.406563, 0.0, 2.958575], [6.817091, 0.0, 7.708869], [10.274277, 0.0, 12.432459], [10.83561, 1.5195, 2.795174], [14.292685, 1.5195, 7.582957], [2.999712, 1.5195, 12.333022], [13.349646, -0.0, 15.352521], [16.868463, 0.0, 20.156383], [5.56803, -0.0, 24.969592], [6.393329, 1.5195, 15.312591], [9.666371, 1.5195, 20.07089], [13.104518, 1.5195, 24.876631], [8.671473, 0.0, 15.257963], [12.003967, 0.0, 20.139187], [15.451971, 0.0, 24.951111], [15.892098, 1.5195, 15.55435], [4.718956, 1.5195, 20.320952], [8.162262, 1.5195, 25.120612], [3.646636, -0.0, 15.597295], [7.25067, 0.0, 20.335239], [10.691321, -0.0, 25.147537], [11.10351, 1.5195, 15.569531], [14.4803, 1.5195, 20.374374], [17.911295, 1.5195, 25.167005], [5.634331, 0.0, 17.674802], [9.086096, 0.0, 22.50214], [12.522737, -0.0, 27.322644], [12.836986, 1.5195, 17.827525], [16.265428, 1.5195, 22.613843], [19.653758, 1.5195, 27.417478], [15.277625, 0.0, 18.076626], [18.713504, 0.0, 22.885479], [7.391804, -0.0, 27.7274], [8.106114, 1.5195, 18.032272], [11.524259, 1.5195, 22.811828], [14.967084, 1.5195, 27.611865], [10.437166, 0.0, 18.025111], [13.866159, 0.0, 22.831228], [17.352289, 0.0, 27.657026], [17.658113, 1.5195, 18.043084], [6.382866, 1.5195, 22.798765], [9.800339, 1.5195, 27.613673], [15.252839, -0.0, 14.303049], [4.042982, 0.0, 19.079837], [7.473441, -0.0, 23.891785], [8.085013, 1.5195, 14.181125], [11.390706, 1.5195, 19.067488], [14.836858, 1.5195, 23.883101], [8.728636, 0.0, 19.067655], [12.146038, 0.0, 23.85163], [15.618836, 0.0, 28.625896], [15.909864, 1.5195, 19.10284], [19.356946, 1.5195, 23.886433], [2.196501, 1.5195, 0.064612], [10.271438, 0.0, 16.156291], [13.649233, 0.0, 20.970064], [17.103872, -0.0, 25.795911], [17.565871, 1.5195, 16.217645], [6.413281, 1.5195, 20.948027], [9.849408, 1.5195, 25.761407], [13.65444, 0.0, 17.197715], [17.098683, 0.0, 22.009977], [5.77228, -0.0, 26.841759], [6.525091, 1.5195, 17.152994], [9.931722, 1.5195, 21.91321], [13.361924, 1.5195, 26.722794]]}}, "run_times": ["r²SCAN relaxation of a strained layer in the DFT code (20 atoms): 43 s on 16 vCPUs (AMD EPYC).", "r²SCAN bands and permittivity of a strained layer in the DFT code (20 atoms): 186 s on 16 vCPUs (AMD EPYC).", "r²SCAN, HSE06, dielectric-dependent hybrid and spin–orbit levels of a strained layer in the DFT code (20 atoms): 80 s on 16 vCPUs (AMD EPYC).", "r²SCAN relaxation of a strained layer in the DFT code (20 atoms): 22 s on 16 vCPUs (AMD EPYC).", "r²SCAN bands and permittivity of a strained layer in the DFT code (20 atoms): 38 s on 16 vCPUs (AMD EPYC).", "r²SCAN, HSE06, dielectric-dependent hybrid and spin–orbit levels of a strained layer in the DFT code (20 atoms): 33 s on 16 vCPUs (AMD EPYC).", "r²SCAN relaxation of the superlattice (120 atoms): 67 s on 16 vCPUs (AMD EPYC)."]}